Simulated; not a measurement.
{"formula": "AuSnF", "space_group": "C2", "property": "relaxed structure and formation energy", "method": {"name": "r²SCAN", "program": "dft", "known_error": "On oxides and halides in our tests, it missed measured formation enthalpies by 0.07 eV per atom and volumes by 1% on average. Its competing phases and elements may have used any of our builds. Put on one zero, their energies agreed within 0.13 meV per atom in nine of ten, but about one magnetic run in fifty ended in another state."}, "notes": ["A learned potential took the relaxation's first steps, and DFT finished it. No distortion of lower symmetry was looked for, except any that an order of spins or orbitals brings, so the crystal may be unstable against one.", "The values with spin–orbit coupling rest on a further run, with no atom moved. All the others leave it out.", "The hull is built from a list of measured and predicted phases of these elements, in the same method. Most of those were relaxed by a learned potential and then loosely by DFT, which in a few left the potential's cell as it was.", "In our tests the cohesive energies of 22 transition metals missed by 0.4 eV per atom on average, and a compound carries its elements' errors in proportion.", "The states at the Fermi level are averaged over about 0.1 eV.", "A label such as Sn1 counts that element's sites, in the structure's order.", "The formation energy is relative to fcc Au, grey Sn and F₂ molecules.", "Our list of phases has no other structure of this formula, so none was compared."], "values": {"formation_energy_eV_per_atom": -1.177, "energy_above_hull_meV_per_atom": 70, "cohesive_energy_eV_per_atom": 3.7, "band_gap_eV": 0.0, "states_at_fermi_level_per_eV_per_atom": 0.2, "unenhanced_sommerfeld_coefficient_mJ_per_K2_per_mol_of_atoms": 0.47, "density_g_per_cm3": 9.43, "volume_Å3_per_atom": 19.64, "magnetic_order": "none", "formation_energy_with_spin_orbit_eV_per_atom": -1.175, "band_gap_with_spin_orbit_eV": 0.0, "states_at_fermi_level_with_spin_orbit_per_eV_per_atom": 0.2, "dimensions_of_bonding": 3, "is_polar": true, "nearest_neighbours_Å": {"Sn–F": 2.11, "Au–Sn": 2.74}, "neighbours": {"Au": "4 Sn (1 at 2.74, 2 at 2.82 and 1 at 2.83 Å) and 3 Au (2 at 2.84 and 1 at 2.86 Å)", "Sn1": "2 F at 2.11 Å (83° apart) and 2 Au at 2.74 Å [2 more F at 3.08 Å]", "Sn2": "2 F at 2.39 Å (169° apart) and 6 Au (4 at 2.82 and 2 at 2.83 Å)", "F": "2 Sn at 2.11 and 2.39 Å (108° apart)"}, "shortest_distances_of_other_pairs_Å": {"Sn–Sn": 3.63}, "lowest_mixture_of_other_formulas": [{"formula": "SnF2", "space_group": "Pbcn", "share_of_atoms": 0.5, "formation_energy_eV_per_atom": -2.406, "structure_is_from": "our own calculations"}, {"formula": "AuSn", "space_group": "P6_3/mmc", "share_of_atoms": 0.333, "formation_energy_eV_per_atom": -0.13, "structure_is_from": "the Materials Project"}, {"formula": "Au", "share_of_atoms": 0.167}], "energy_above_that_mixture_meV_per_atom": 70}, "structure": {"cell": {"a": 8.464, "b": 4.884, "c": 6.289, "beta": 114.94}, "sites": [["Au", "4c", 0.157, 0, 0.4668], ["Sn", "2a", 0, 0.1296, 0], ["Sn", "2b", 0, 0.501, 0.5], ["F", "4c", 0.1286, 0.4532, 0.9171]], "relaxed_in": "r²SCAN", "before_relaxation": {"source": "a calculated one from the Alexandria database", "space_group": "C2", "cell": {"a": 8.583, "b": 4.951, "c": 6.43, "beta": 114.59}, "sites": [["Au", "4c", 0.1565, 0, 0.4649], ["Sn", "2a", 0, 0.1298, 0], ["Sn", "2b", 0, 0.5005, 0.5], ["F", "4c", 0.1282, 0.4533, 0.9129]]}}, "notes_on_the_results": {"notes": ["The SnF₂ in the mixture lies 4 meV per atom below a measured form, which is in space group C2/c (COD 1523455).", "No lower state came from starting with parallel or opposed spins."]}, "run_times": {"relaxation_and_ground_state": ["The learned potential PET-MAD, first guess at the structure, which DFT may not use (6 atoms): 9 s on 4 vCPUs (AMD EPYC).", "r²SCAN single point, 7 runs (6 atoms): from 10 s (294 k-points, light settings) to 33 s (800 k-points) on 4 vCPUs (AMD EPYC), summing to 1.8 min.", "r²SCAN single point, 5 runs (spin-polarised, light settings): from 8 s (12 atoms, 147 k-points) to 13 s (12 atoms, 162 k-points) on 16 vCPUs (AMD EPYC), summing to 52 s.", "r²SCAN relaxation, 2 runs (6 atoms): 13 s (320 k-points, 6 steps) and 21 s (800 k-points, 5 steps) on 16 vCPUs (AMD EPYC).", "r²SCAN single point with band energies (6 atoms, 384 k-points, bands at 506 k-points): 13 s on 16 vCPUs (AMD EPYC).", "r²SCAN single point with density of states (6 atoms, 180 k-points, 1,440-point k-mesh for the density of states): 9 s on 16 vCPUs (AMD EPYC).", "r²SCAN+SOC single point with density of states (6 atoms, 180 k-points, 1,440-point k-mesh for the density of states): 29 s on 16 vCPUs (AMD EPYC).", "Together these used 44 vCPU-minutes."]}}